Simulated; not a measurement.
{"formula": "CaSc5In6", "space_group": "Immm", "property": "orbital make-up of the electronic states", "method": {"name": "r²SCAN, with Löwdin's projections of the states", "program": "our DFT code", "known_error": "In our tests on 61 crystals, our DFT code and VASP agreed within 0.05 eV on a centre and 1 point on a share nine times in ten, but another choice of orbitals often changes a share by 10 to 60% of itself, and typically moves a centre by 0.1 eV, or by 0.3 for an early metal's d and 0.7 for a metal's p."}, "notes": ["Our DFT code projects the states on free atoms' orbitals, made orthogonal by Löwdin's method, and our own script averages over energy, so counts and shares are approximate.", "A shell's centre is the mean energy of the middle 80% of its filled states, over all its element's atoms, and its marks are the means around their 10% and 90% points. Its count includes its share of the bonds, so a formally empty shell has one too.", "Energies are from the Fermi level, and states are counted down to −17 eV. A shell may have gaps between its marks, so its centre is a mean and needn't be a level. Weight in a distant band can pull a mark far out, and the centre too.", "Densities of states are of both spins, and are converged to about 5%, except beside narrow peaks and in dips. Those at the Fermi level are averaged over about 0.1 eV, so beside a steep edge they take in its tail.", "The rest of the states lies in shells that aren't named, such as most elements' outer s, or in no orbital, as between the atoms. Most metals' empty p shells aren't projected on, so their neighbours' counts and shares take in part of that weight.", "The empty d shell of Ca is projected on for the shares, and not for the counts.", "The d shells of Ca and Sc are wide enough to take in part of the neighbours' states, so their weight in the filled states and at the Fermi level can be too high.", "These states are calculated without spin–orbit coupling, which would split In 5p."], "values": {"filled_shells": {"Sc 3d": {"electrons_per_atom": 1.9, "centre_eV": -1.65, "lower_mark_eV": -5.1, "upper_mark_eV": -0.2}, "In 5s": {"electrons_per_atom": 1.3, "centre_eV": -6.01, "lower_mark_eV": -7.8, "upper_mark_eV": -2.9}, "In 5p": {"electrons_per_atom": 2.5, "centre_eV": -2.58, "lower_mark_eV": -6.0, "upper_mark_eV": -0.8}}, "states_at_the_fermi_level_per_eV_per_atom": 0.53, "mean_states_per_eV_per_atom_in_ranges_from_the_fermi_level": {"−1.5 to 0 eV": 0.51, "−0.3 to 0 eV": 0.57, "0 to 0.3 eV": 0.55, "0 to 1.5 eV": 1.2}, "shares_at_the_fermi_level_percent": {"Sc 3d": 71, "In 5p": 15, "Ca 3d": 5, "In 5s": 4, "the rest": 6}, "states_at_the_fermi_level_per_eV_per_atom_of_its_element": {"Ca 3d": 0.29, "Sc 3d": 0.9, "In 5s": 0.037, "In 5p": 0.16}}, "structure": {"cell": {"a": 5.075, "b": 7.191, "c": 15.211}, "sites": [["Ca", "2a", 0, 0, 0], ["Sc", "2d", 0.5, 0, 0.5], ["Sc", "4i", 0, 0, 0.3319], ["Sc", "4j", 0.5, 0, 0.1618], ["In", "4h", 0, 0.2356, 0.5], ["In", "8l", 0, 0.2574, 0.1709]], "relaxed_in": "r²SCAN", "starting_structure": "a calculated one from the Alexandria database"}, "ground_state": {"method": "r²SCAN", "program": "our DFT code", "energy_above_hull_meV_per_atom": 62, "magnetic_order": "none"}, "notes_on_the_results": {"notes": ["Within 1.5 eV of the Fermi level the density of states, per eV and atom and averaged over about 0.1 eV, is highest (1.87) at +0.80 eV. Within 1.5 eV of the Fermi level it is lowest (0.45) at −0.95 eV."]}, "run_times": {"this_property": ["Our DFT code, r²SCAN single point with density of states, 2 runs (12 atoms, 8×8×8 k-mesh, 14×14×14 k-mesh for the density of states): 70 to 74 s each on 16 vCPUs (AMD EPYC).", "Of these, the runs added for the analysis of the shells (methods run: r²SCAN) used 20 vCPU-minutes.", "Of these, the runs added for the analysis of the Fermi level (methods run: r²SCAN) used 19 vCPU-minutes.", "A calculation may also rest on runs that weren't added for it."]}}